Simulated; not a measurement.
{"formula": "Sc14MgZr", "space_group": "Amm2", "property": "magnetic ground state among collinear orders", "method": {"name": "r²SCAN", "program": "dft", "known_error": "On metals with no moment on V to Ni or in an f shell in our tests, it told rightly whether a magnet has a net moment or is an antiferromagnet in 4 of 7, gave moments to 7 of 18 that have no magnetic order, and made weak magnets' moments several times too large. Its competing phases and elements may have used any of our builds. Put on one zero, their energies agreed within 0.13 meV per atom in nine of ten, but about one magnetic run in fifty ended in another state."}, "notes": ["The moments are spins alone, and a site's is that within a sphere whose radius is about 0.4 of its atom's shortest bond.", "A label such as Sc1 counts that element's sites, in the structure's order.", "The polarisation is averaged over about 0.1 eV."], "caution": "Some of these results are doubtful; see the notes after them.", "values": {"magnetic_order": "ferrimagnetic", "kind_of_order_is_decided_in_this_method": false, "net_moment_μB_per_formula_unit": 2.06, "magnetisation_T": 0.061, "site_moments_μB": {"Sc1": 0.31, "Sc2": 0.21, "Sc3": 0.35, "Sc4": -0.23, "Sc5": 0.31, "Sc6": -0.25, "Sc7": 0.11}, "spin_polarisation_at_fermi_level_percent": 3, "list_of_orders": [{"order": "the ground state's order (spins opposed in none of the Sc2–Sc5 pairs at 3.17 Å, all of the Sc3–Sc6 pairs at 3.21 Å, all of the Sc2–Sc4 pairs at 3.49 Å, all of the Sc1–Sc4 pairs at 4.42 Å and none of the Sc3–Sc3 pairs at 5.41 Å)", "energy_meV_per_magnetic_atom": 0}, {"order": "spins opposed in none of the Sc2–Sc5 pairs at 3.17 Å, all of the Sc3–Sc6 pairs at 3.21 Å, all of the Sc2–Sc4 pairs at 3.49 Å and none of the Sc3–Sc3 pairs at 5.41 Å (0.3 μB on only 64% of the Sc)", "energy_meV_per_magnetic_atom": 1.8}, {"order": "spins opposed in all of the Sc4–Zr pairs at 3.21 Å, none of the Sc2–Sc4 pairs at 3.49 Å, none of the Sc1–Sc4 pairs at 4.42 Å and none of the Sc3–Sc3 pairs at 5.41 Å (0.2 to 0.5 μB on only 3/7 of the Sc and 0.2 μB on Zr)", "energy_meV_per_magnetic_atom": 2.7}]}, "structure": {"cell": {"a": 10.043, "b": 7.779, "c": 10.075}, "sites": [["Sc", "2a", 0, 0, 0], ["Sc", "2a", 0, 0, 0.4481], ["Sc", "4c", 0.2305, 0, 0.2202], ["Sc", "4c", 0.2763, 0, 0.6589], ["Sc", "4d", 0, 0.2036, 0.7207], ["Sc", "4e", 0.5, 0.2101, 0.1654], ["Sc", "8f", 0.2525, 0.2183, 0.9406], ["Mg", "2b", 0.5, 0, 0.8936], ["Zr", "2b", 0.5, 0, 0.4309]], "relaxed_in": "r²SCAN", "starting_structure": "a calculated one from the Alexandria database"}, "ground_state": {"method": "r²SCAN", "program": "dft", "energy_above_hull_meV_per_atom": 67}, "notes_on_the_results": {"notes": ["By their coarse meshes of k-points, the list's energies can be several meV off.", "The magnetic order is undecided, since the lowest states are too close to rank with confidence. One of them has opposed spins and no net moment, and the values are for another. Spins are parallel out to 3.18 Å, and opposed in all of the Sc3–Sc6 pairs at 3.21 Å and in none of the Sc1–Sc5 pairs at 3.23 Å. DFT often gives a metal weak moments that the real one lacks, so this one's may not be real.", "This is the lowest state found from 64 collinear starts. The list's distances and energies, per magnetic atom, are from rougher runs with fewer k-points, on the structure relaxed from parallel spins. Some spins of a parallel start turned over by themselves, so there is no relaxed parallel state to compare with. The list leaves out further states, from +4.2 up. The atoms that count as magnetic here are 5/7 of the Sc."]}}